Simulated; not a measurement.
{"formula": "SbTeI", "space_group": "C2/m", "property": "relaxed structure and formation energy", "method": {"name": "r²SCAN+rVV10", "program": "our DFT code", "known_error": "On crystals of molecules or chains in our tests, it missed measured formation enthalpies by 0.07 eV per atom and volumes by 3% on average. Its competing phases and elements may have used one too. Put on one zero, their energies agreed within 0.13 meV per atom in nine of ten, but about one magnetic run in fifty ended in another state."}, "notes": ["A learned potential took the relaxation's first steps, and DFT finished it. No distortion of lower symmetry was looked for, except any that an order of spins or orbitals brings, so the crystal may be unstable against one.", "The values with spin–orbit coupling rest on a further run, with no atom moved. All the others leave it out. In our tests on six compounds, our DFT code and VASP differed by 0.01 eV per atom on average in the coupling's effect on the formation energy.", "The hull is built from a list of measured and predicted phases of these elements, in the same method. Most of those were relaxed by a learned potential and then loosely by DFT, which in a few left the potential's cell as it was.", "The formation energy is relative to rhombohedral Sb, trigonal Te and solid I₂.", "With spin–orbit coupling a gap in r²SCAN+rVV10 is usually too narrow, so it needn't be nearer the real one than the gap without."], "caution": "Some of these results are doubtful; see the notes after them.", "structure": {"cell": {"a": 13.865, "b": 4.251, "c": 9.355, "beta": 129.02}, "sites": [["Sb", "4i", 0.1322, 0, 0.2554], ["Te", "4i", 0.1761, 0, 0.5955], ["I", "4i", 0.4193, 0, 0.1359]], "relaxed_in": "r²SCAN+rVV10", "before_relaxation": {"source": "a measured one from the Crystallography Open Database", "space_group": "C2/m", "cell": {"a": 13.676, "b": 4.228, "c": 9.194, "beta": 128.59}, "sites": [["Sb", "4i", 0.1342, 0, 0.2534], ["Te", "4i", 0.174, 0, 0.5944], ["I", "4i", 0.4184, 0, 0.1365]]}}, "values": {"formation_energy_eV_per_atom": -0.262, "energy_above_hull_meV_per_atom": 0, "cohesive_energy_eV_per_atom": 2.51, "band_gap_eV": 0.92, "gap_is_direct": false, "least_direct_gap_eV": 1.3, "density_g_per_cm3": 5.83, "volume_Å3_per_atom": 35.69, "magnetic_order": "none", "formation_energy_with_spin_orbit_eV_per_atom": -0.249, "band_gap_with_spin_orbit_eV": 0.8, "least_direct_gap_with_spin_orbit_eV": 1.11, "dimensions_of_bonding": 1, "is_polar": false, "nearest_neighbours_Å": {"Sb–Te": 2.84, "Sb–I": 3.21}, "neighbours": {"Sb": "3 Te (1 at 2.84 and 2 at 2.98 Å) and 2 I at 3.21 Å [SbTe₃I₂ square pyramid]", "Te": "3 Sb (1 at 2.84 and 2 at 2.98 Å)", "I": "2 Sb at 3.21 Å (83° apart)"}, "shortest_distances_of_other_pairs_Å": {"Sb–Sb": 3.77}, "lowest_mixture_of_other_formulas": [{"formula": "Sb3TeI7", "space_group": "P3m1", "share_of_atoms": 0.524, "formation_energy_eV_per_atom": -0.333, "structure_is_from": "Alexandria"}, {"formula": "Sb2Te3", "space_group": "R-3m", "share_of_atoms": 0.476, "formation_energy_eV_per_atom": -0.128, "structure_is_from": "the Materials Project"}], "energy_above_that_mixture_meV_per_atom": -27}, "measured": ["Measured at an unlisted temperature: a = 13.676 Å, b = 4.228 Å, c = 9.194 Å and β = 128.59° (Ibanez et al., Journal of Solid State Chemistry, 1983; COD 1008205). The relaxed volume is 3.1% larger. In the measured cell, the relaxed fractional coordinates put every atom within 0.05 Å of its measured place.", "The measured enthalpy of formation is −0.193 eV per atom, at 298 K, by electromotive force measurements, taken here to be of the form with space group C2/m (Aliev et al., International Journal of Materials Research, 2012).", "A measured enthalpy of formation is usually for about 298 K, and from the elements in their standard states. It includes zero-point motion and the heat that the compound and its elements take up from 0 K, which a calculated formation energy leaves out.", "Measured on SbTeI (Pnma): density 5.96 g/cm³ (298 K, X-ray).", "Measured on SbTeI (orthorhombic): density 5.96 g/cm³ (X-ray density).", "Measured: formation enthalpy -55.9 kJ/mol (at 298 K, by electromotive force measurements).", "Measured: formation enthalpy -55.9 kJ/mol, or -0.193 eV per atom (at 298 K, by electromotive force measurements).", "Measured on SbTeI (phase not stated): optical gap 1.28 eV (in the basal plane, light polarised E perpendicular to c).", "Measured on SbTeI (phase not stated): optical gap 1.28 eV (in the basal plane, E perpendicular to c).", "Measured: volume 34.63 Å³/atom (diffraction)."], "notes_on_the_results": {"notes": ["Through its 3 Te and 2 I, Sb shares edges with 4 Sb.", "The strongest bonds, judged by their lengths, form chains, and the shortest contact between those is Sb–Sb at 3.77 Å.", "Another structure of this formula, one built by analogy with a form of BiTeI, in space group P3m1, whose strongest bonds, judged by their lengths, form layers, lies 1 meV per atom below the crystal, which counts as a tie, and its volume is about 2% larger.", "No moments survive from a start with parallel spins.", "The band gap is indirect, from a point near k = (0, 0.15, 0) to a point near k = (0.27, 0, 0.38). The least direct gap lies at a point near k = (0.34, 0, 0.35). Here k is in the reciprocal axes of the conventional cell.", "At its size, the gap in r²SCAN+rVV10 is typically 20 to 40% too narrow, by our tests, and can be under half the real one."]}, "run_times": {"relaxation_and_ground_state": ["Our DFT code, r²SCAN+rVV10 single point, 2 runs (6 atoms): 8 s (60 k-points) and 13 s (48 k-points, spin-polarised) on 4 vCPUs (AMD EPYC).", "Our DFT code, r²SCAN+rVV10 relaxation, 2 runs (6 atoms): 11 s (200 k-points, 4 steps) and 12 s (81 k-points, 9 steps) on 16 vCPUs (AMD EPYC).", "Our DFT code, r²SCAN+rVV10 single point with band energies (6 atoms, 120 k-points, bands at 170 k-points): 28 s on 16 vCPUs (Intel Xeon).", "Our DFT code, r²SCAN+rVV10 single point with band energies, 2 runs (6 atoms, 120 k-points): 11 s (bands at 10 k-points) and 34 s (bands at 38 k-points) on 4 vCPUs.", "Our DFT code, r²SCAN+rVV10+SOC single point with band energies, 2 runs (6 atoms, 60 k-points): 9 s (bands at 13 k-points) and 9 s (with a search for the band edges over many further k-points) on 16 vCPUs (AMD EPYC).", "Together these used 23 vCPU-minutes."]}}